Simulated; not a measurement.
{"material": "amorphous SiO₂/largely crystalline HfO₂ with an oxide layer of Ba", "family": "dipole layers between amorphous silica and largely crystalline hafnia", "design": {"dopant": "Ba", "codopant": null, "share": 50}, "added_cations_1e14_per_cm2": {"Ba": 7.26}, "method": "Learned potentials made this structure. NEP89 quenched the two films, and PET-MAD relaxed them, and then, with every mass set to 25 u, melted the middle of the stack at 5000 K, held it at 3200 K for 4.5 ps, cooled it to 1400 K in 9 ps and then to 100 K, and relaxed it. r²SCAN at 500 eV (PAW, Γ point, dipole correction) then relaxed it for up to 12 steps, towards 0.12 eV/Å. Atoms tagged 0 stayed where the potentials put them, and those tagged 2 moved as one body. The undoped stacks' and crystalline oxides' values were calculated beforehand in the DFT code, with the same PAW files. A threshold shift is the vacuum step of a blank, which is the same stack with a layer of HfO₂, less this stack's.", "check_against_measurements": "This method missed its check: for six elements, differences between mean shifts were 0.32 V off, where 0.25 was allowed and predicting no change gives 0.44. That supports a large change's direction, and not its size. The other quantities are unchecked. No measured shift was compared for Ba.", "limits": "There is no silicon channel, gate metal or fixed charge, and the layer was put at the interface by hand. The potentials have no explicit long-range electrostatics. PET-MAD's energies favour large dipoles more than r²SCAN's do, so it probably exaggerates differences between layers. The slab's free faces can set its gap. The melt's height is fixed by an assumed volume for each oxide, which the added thickness mostly repeats.", "note": "This is one small glass. Its step scatters from glass to glass by 0.6 to 1.2 V, depending on the layer, so only the mean of many is a prediction. A state's shares are as the DFT code divides it among the atoms, and another division would give other shares.", "zero_of_the_shifts": "The blank only adds HfO₂ to HfO₂, which should shift nothing, yet its vacuum step lies 0.26 ± 0.05 V from that of the stack with no layer, for an unknown cause. So the zero of these shifts is unsure by about that much, and those from the blank were mostly more negative than the measured ones.", "threshold_shift_of_all_cells_V": {"mean": -1.329, "standard_error": 0.079, "cells": 126, "mean_from_the_stack_with_no_layer": -1.066}, "r2SCAN": {"vacuum_step_hafnia_less_silica_eV": -0.149, "slab_gap_eV": 4.05, "highest_filled_state_shares": {"O": 0.93, "Si": 0.04, "Hf": 0.01, "Ba": 0.02}, "lowest_empty_state_shares": {"O": 0.63, "Si": 0.26, "Hf": 0.01, "Ba": 0.1}, "threshold_shift_V": -1.459, "largest_force_left_eV_per_angstrom": 0.195, "dopants": {"Ba": {"effective_coordination_number": 5.48, "oxygen_bond_angstrom": 2.679, "share_of_its_oxygens_on_Si": 0.61, "share_of_its_oxygens_on_Hf": 0.48}}, "Si_O_Si_bridges": 42, "oxygens_on_one_Si": 12, "O_O_bonds": 0}, "structure_from_the_learned_potentials": {"cell_angstrom": [10.5, 10.5, 29.0], "elements": "O O O Si O Si O Si O O O Si Si O Si O Si O O Si O O O Si Si O O O Si Si O Si O Si O Si O Si O Si O O Si O Si O O O O Si O O O O O O O O O O Si O Si O Si O O O O O Si O Hf Hf O Hf O O O O O O Hf O Hf Hf O Hf O Hf O O O O O Hf Hf Hf O O Hf O Hf O O O O Hf Hf O O O Hf O O O Hf O O Hf O O O Hf O O O O O O Hf O Hf O O O Hf O O Hf O O Hf O O Ba Ba Ba O Ba O O O O O Ba Ba Ba O Ba", "tags": "1110100110100011111010010000001110010101011001001011010100111100100011102221121221221211112211121112121211212121221211222122212121112122121212211111111111111111", "positions_angstrom": [[2.463, 5.848, 9.704], [6.718, 0.629, 11.531], [4.828, 0.055, 9.632], [3.048, 6.274, 8.255], [6.452, 6.868, 9.998], [3.704, 4.766, 5.79], [3.866, 1.414, 7.3], [5.948, 9.953, 10.708], [1.108, 8.651, 12.796], [5.513, 8.206, 5.175], [7.733, 5.914, 12.173], [8.765, 9.824, 6.108], [5.03, 0.634, 8.117], [2.208, 0.648, 5.351], [0.834, 7.636, 14.153], [5.348, 8.963, 11.799], [5.502, 6.624, 8.748], [9.357, 9.397, 11.586], [8.369, 1.754, 9.706], [8.962, 6.721, 6.299], [4.86, 5.193, 9.362], [8.94, 5.704, 7.579], [10.147, 10.12, 5.263], [3.502, 4.588, 10.143], [7.987, 1.631, 8.094], [7.657, 6.452, 5.328], [0.04, 3.918, 8.736], [5.44, 9.821, 7.226], [5.764, 9.775, 5.619], [8.961, 4.293, 8.375], [1.316, 9.647, 10.337], [8.748, 8.872, 10.132], [0.847, 1.364, 8.986], [3.611, 1.467, 5.7], [2.461, 5.691, 5.187], [7.778, 6.134, 10.602], [8.666, 0.412, 7.298], [1.468, 2.004, 12.471], [1.766, 6.825, 7.434], [0.668, 10.241, 8.893], [6.324, 6.992, 7.373], [8.25, 4.75, 9.79], [8.088, 2.086, 13.95], [6.371, 1.542, 8.167], [6.106, 6.777, 5.767], [0.535, 0.678, 12.406], [8.414, 3.063, 7.445], [5.112, 5.533, 5.364], [1.453, 6.239, 13.605], [1.471, 6.856, 5.825], [7.233, 9.339, 9.852], [9.716, 9.559, 9.055], [4.819, 0.511, 5.023], [3.631, 4.755, 11.702], [8.879, 8.308, 6.704], [6.21, 3.092, 10.915], [3.632, 4.993, 7.41], [3.628, 3.132, 5.377], [9.783, 7.583, 14.613], [0.867, 2.911, 11.175], [0.456, 9.725, 11.775], [8.931, 7.259, 10.191], [1.202, 9.896, 5.77], [1.726, 8.403, 5.29], [7.386, 2.067, 11.03], [1.096, 9.805, 7.374], [4.09, 7.516, 8.453], [7.354, 10.024, 5.291], [8.371, 2.399, 12.334], [2.679, 3.324, 9.46], [1.087, 2.888, 9.535], [10.402, 6.494, 5.557], [4.185, 9.53, 23.543], [9.442, 9.525, 23.555], [5.332, 0.777, 23.977], [3.144, 9.455, 19.802], [1.738, 4.232, 20.338], [0.406, 2.525, 22.158], [1.984, 9.685, 18.16], [5.658, 6.029, 22.158], [5.328, 4.28, 23.972], [6.883, 7.769, 20.358], [4.181, 6.027, 23.542], [8.188, 2.525, 21.972], [5.783, 0.765, 18.697], [1.523, 0.777, 22.44], [6.925, 4.284, 20.332], [0.587, 4.104, 18.608], [4.304, 7.827, 19.706], [7.983, 6.087, 19.851], [0.409, 9.527, 22.16], [8.183, 6.029, 21.971], [1.792, 0.791, 20.291], [9.923, 2.288, 18.926], [7.25, 0.823, 20.246], [1.518, 7.776, 22.436], [5.519, 4.236, 18.08], [3.258, 2.534, 19.843], [9.328, 4.622, 19.453], [2.892, 0.782, 23.915], [0.762, 0.807, 18.486], [0.085, 7.772, 23.97], [3.059, 6.138, 19.705], [5.328, 7.778, 23.973], [4.219, 4.331, 19.736], [6.928, 5.997, 18.096], [8.146, 0.778, 23.933], [5.619, 7.846, 17.962], [4.182, 2.527, 23.545], [4.404, 0.717, 20.142], [2.931, 6.024, 21.953], [1.636, 5.835, 18.239], [1.519, 4.275, 22.437], [2.937, 9.538, 21.955], [5.311, 4.363, 16.14], [5.663, 9.53, 22.163], [8.206, 2.745, 19.815], [7.006, 2.581, 18.249], [2.888, 4.278, 23.911], [9.44, 2.523, 23.554], [0.403, 6.024, 22.154], [7.007, 9.488, 18.316], [8.143, 7.778, 23.928], [6.773, 4.278, 22.454], [0.085, 4.274, 23.972], [9.156, 1.014, 14.572], [2.935, 2.525, 21.954], [0.817, 1.002, 16.432], [2.889, 7.779, 23.905], [9.751, 10.083, 18.803], [8.278, 9.304, 19.841], [0.279, 4.027, 16.577], [9.437, 6.023, 23.554], [4.302, 6.121, 17.94], [8.142, 4.276, 23.928], [8.192, 9.535, 21.972], [10.42, 2.437, 15.421], [0.089, 0.774, 23.975], [1.857, 7.812, 20.312], [6.777, 0.778, 22.457], [4.548, 2.321, 18.155], [5.662, 2.527, 22.164], [6.772, 7.778, 22.455], [1.95, 2.583, 18.331], [5.904, 7.888, 16.024], [2.816, 5.423, 15.899], [4.949, 3.07, 13.065], [3.325, 7.444, 11.747], [6.64, 1.496, 14.243], [7.389, 9.447, 13.908], [4.565, 9.749, 17.958], [2.986, 1.647, 12.6], [1.852, 8.14, 15.326], [0.972, 2.87, 13.796], [8.643, 3.47, 14.671], [10.045, 4.846, 12.52], [3.111, 10.262, 15.872], [7.37, 5.767, 15.392], [9.259, 7.553, 19.476], [0.216, 7.943, 17.495]]}, "structure_after_r2SCAN": {"cell_angstrom": [10.5, 10.5, 29.0], "elements": "O O O Si O Si O Si O O O Si Si O Si O Si O O Si O O O Si Si O O O Si Si O Si O Si O Si O Si O Si O O Si O Si O O O O Si O O O O O O O O O O Si O Si O Si O O O O O Si O Hf Hf O Hf O O O O O O Hf O Hf Hf O Hf O Hf O O O O O Hf Hf Hf O O Hf O Hf O O O O Hf Hf O O O Hf O O O Hf O O Hf O O O Hf O O O O O O Hf O Hf O O O Hf O O Hf O O Hf O O Ba Ba Ba O Ba O O O O O Ba Ba Ba O Ba", "tags": "1110100110100011111010010000001110010101011001001011010100111100100011102221121221221211112211121112121211212121221211222122212121112122121212211111111111111111", "positions_angstrom": [[2.478, 5.815, 9.693], [6.722, 0.72, 11.524], [4.832, 0.081, 9.634], [3.048, 6.274, 8.255], [6.439, 6.917, 9.999], [3.704, 4.766, 5.79], [3.866, 1.414, 7.3], [5.964, 10.026, 10.73], [1.266, 8.682, 12.474], [5.513, 8.206, 5.175], [7.788, 5.974, 12.13], [8.765, 9.824, 6.108], [5.03, 0.634, 8.117], [2.208, 0.648, 5.351], [1.042, 7.735, 13.842], [5.357, 9.061, 11.826], [5.504, 6.63, 8.744], [9.427, 9.486, 11.525], [8.388, 1.777, 9.693], [8.962, 6.721, 6.299], [4.891, 5.192, 9.335], [8.94, 5.704, 7.579], [10.147, 10.12, 5.263], [3.535, 4.554, 10.1], [7.987, 1.631, 8.094], [7.657, 6.452, 5.328], [0.04, 3.918, 8.736], [5.44, 9.821, 7.226], [5.764, 9.775, 5.619], [8.961, 4.293, 8.375], [1.36, 9.867, 10.233], [8.765, 8.933, 10.115], [0.809, 1.446, 8.776], [3.611, 1.467, 5.7], [2.461, 5.691, 5.187], [7.791, 6.19, 10.565], [8.666, 0.412, 7.298], [1.537, 2.047, 12.491], [1.766, 6.825, 7.434], [0.642, 10.331, 8.827], [6.324, 6.992, 7.373], [8.259, 4.796, 9.773], [8.216, 2.288, 13.946], [6.371, 1.542, 8.167], [6.106, 6.777, 5.767], [0.606, 0.709, 12.456], [8.414, 3.063, 7.445], [5.112, 5.533, 5.364], [1.515, 6.303, 13.267], [1.471, 6.856, 5.825], [7.246, 9.404, 9.874], [9.723, 9.592, 9.016], [4.819, 0.511, 5.023], [3.646, 4.688, 11.657], [8.879, 8.308, 6.704], [6.283, 3.187, 10.908], [3.632, 4.993, 7.41], [3.628, 3.132, 5.377], [10.055, 7.864, 14.443], [0.988, 2.814, 11.079], [0.527, 9.843, 11.663], [8.927, 7.32, 10.145], [1.202, 9.896, 5.77], [1.726, 8.403, 5.29], [7.429, 2.13, 11.031], [1.096, 9.805, 7.374], [4.09, 7.516, 8.453], [7.354, 10.024, 5.291], [8.457, 2.439, 12.293], [2.728, 3.317, 9.351], [1.136, 2.887, 9.452], [10.402, 6.494, 5.557], [4.624, 9.91, 22.887], [9.88, 9.906, 22.899], [5.77, 1.158, 23.321], [3.605, 9.853, 19.17], [2.192, 4.623, 19.709], [0.844, 2.906, 21.502], [2.44, 10.103, 17.537], [6.096, 6.409, 21.502], [5.766, 4.66, 23.316], [7.29, 8.112, 19.666], [4.62, 6.407, 22.886], [8.626, 2.906, 21.316], [6.198, 1.143, 18.024], [1.962, 1.158, 21.784], [7.372, 4.607, 19.653], [1.024, 4.543, 18.002], [4.741, 8.21, 19.139], [8.441, 6.429, 19.221], [0.847, 9.907, 21.504], [8.622, 6.409, 21.315], [2.244, 1.206, 19.655], [10.222, 2.712, 17.721], [7.68, 1.201, 19.566], [1.956, 8.156, 21.78], [5.936, 4.615, 17.476], [3.699, 2.918, 19.212], [9.812, 4.901, 18.99], [3.33, 1.162, 23.259], [1.229, 1.19, 17.868], [0.524, 8.152, 23.314], [3.51, 6.518, 19.107], [5.766, 8.158, 23.317], [4.668, 4.698, 19.14], [7.386, 6.323, 17.48], [8.584, 1.158, 23.277], [6.063, 8.196, 17.458], [4.621, 2.907, 22.889], [4.863, 1.107, 19.51], [3.369, 6.404, 21.297], [2.092, 6.232, 17.658], [1.958, 4.656, 21.782], [3.375, 9.918, 21.299], [5.647, 4.687, 15.538], [6.102, 9.91, 21.507], [8.651, 3.096, 19.092], [7.415, 2.973, 17.584], [3.327, 4.659, 23.255], [9.878, 2.903, 22.898], [0.841, 6.404, 21.498], [7.49, 9.867, 17.62], [8.581, 8.158, 23.272], [7.212, 4.658, 21.798], [0.523, 4.654, 23.316], [9.296, 1.283, 14.629], [3.374, 2.905, 21.298], [1.295, 1.316, 15.848], [3.327, 8.159, 23.249], [10.226, 10.541, 18.38], [8.685, 9.687, 19.202], [0.686, 4.61, 16.002], [9.876, 6.404, 22.898], [4.762, 6.486, 17.382], [8.58, 4.657, 23.272], [8.63, 9.915, 21.316], [10.543, 2.788, 15.402], [0.528, 1.155, 23.319], [2.286, 8.208, 19.65], [7.216, 1.159, 21.801], [4.949, 2.697, 17.524], [6.1, 2.908, 21.508], [7.211, 8.159, 21.799], [2.34, 3.007, 17.724], [6.244, 8.224, 15.507], [3.153, 5.673, 15.358], [5.074, 3.209, 13.117], [3.476, 7.455, 11.641], [6.774, 1.677, 14.264], [7.74, 9.693, 13.951], [5.004, 10.09, 17.379], [3.048, 1.669, 12.728], [2.249, 8.23, 14.828], [0.972, 3.06, 13.62], [8.771, 3.725, 14.51], [10.201, 4.86, 12.229], [3.484, 10.499, 15.144], [7.735, 6.126, 14.801], [9.674, 7.921, 18.864], [0.698, 8.339, 17.013]]}, "run_times": ["melt and quench of 2 cells with the learned potential PET-MAD, 64 runs (160 atoms): 2,282 to 7,462 s each on 4 vCPUs (AMD EPYC, Intel Xeon).", "r²SCAN relaxation, 126 runs (160 atoms): 100 to 864 s each on 16 vCPUs (AMD EPYC, Intel Xeon).", "HSE06 single point, 4 runs (160 atoms): 441 to 710 s each on 16 vCPUs (AMD EPYC, Intel Xeon)."]}